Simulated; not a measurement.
{"formula": "Sr2Pb2GdCu3O8", "space_group": "P4/mmm", "property": "orbital make-up of the electronic states", "method": {"name": "r²SCAN+U (U = 3 eV on Cu), with Löwdin's projections of the states", "program": "our DFT code", "known_error": "In our tests on eleven compounds of Cr to Ni, VASP's U, which acts on other orbitals than our DFT code's, gave the d states 1 to 9 points more of the valence edge, in one made the lowest empty state another band's, and moved the d states' centre up by up to 0.4 eV and the anion's p down by up to 0.6 in the five where those were compared, while another choice of orbitals often changes a share by 10 to 60% of itself."}, "notes": ["Our DFT code projects the states on free atoms' orbitals, made orthogonal by Löwdin's method, and our own script averages over energy, so counts and shares are approximate.", "A shell's centre is the mean energy of the middle 80% of its filled states, over all its element's atoms, and its marks are the means around their 10% and 90% points. Its count includes its share of the bonds, so a formally empty shell has one too.", "What a shell has below the lowest energy that is counted, as in the 2s bands of N, O and F, is left out, so its count can be short.", "r²SCAN puts Gd's filled 4f states about 3 eV too high, and its empty ones too low.", "Energies are from the valence-band top, and states are counted down to −12 eV, or −17 for Pb 6s. A shell may have gaps between its marks, so its centre is a mean and needn't be a level. Weight in a distant band can pull a mark far out, and the centre too.", "The U lowers the filled states of the shell that it acts on and raises the empty ones, so these figures depend on its size.", "The shares of the highest filled and the lowest empty state are means over any states that are degenerate with them. Those within 0.3 eV can differ, since a flatter band nearby can outweigh that state.", "The rest of the states lies in shells that aren't named, such as most elements' outer s, or in no orbital, as between the atoms. Most metals' empty p shells aren't projected on, so their neighbours' counts and shares take in part of that weight.", "The empty d shell of Sr is projected on for the shares, and not for the counts.", "The d shells of Sr and Gd are wide enough to take in part of the neighbours' states, so their weight in the filled states can be too high.", "These states are calculated without spin–orbit coupling, which would split Gd 4f and Pb 6p.", "The remaining notes are on the crystal's structure and ground state.", "In our tests on ten oxides and oxychlorides of divalent Cu, the gap in r²SCAN with a U missed measured ones by 0.4 eV on average, and was from 1.0 too narrow to 0.4 too wide.", "With spin–orbit coupling a gap in r²SCAN+U is usually too narrow, so it needn't be nearer the real one than the gap without.", "r²SCAN+U can choose the wrong magnetic order, or give one to a crystal that really has none.", "Where Cu is beyond divalent, the gap and the moments can be false: r²SCAN with a U gave both to LaCuO₃, whose films are paramagnetic metals (Wang et al., arXiv:2504.07369, 2025)."], "caution": "The crystal's structure or ground state is in some doubt; see the notes after the results.", "structure": {"cell": {"a": 3.82, "c": 15.845}, "sites": [["Sr", "2g", 0, 0, 0.2205], ["Pb", "2h", 0.5, 0.5, 0.3865], ["Gd", "1a", 0, 0, 0], ["Cu", "1b", 0, 0, 0.5], ["Cu", "2h", 0.5, 0.5, 0.1067], ["O", "2g", 0, 0, 0.3826], ["O", "2h", 0.5, 0.5, 0.2511], ["O", "4i", 0, 0.5, 0.0938]], "relaxed_in": "r²SCAN+U (U = 3 eV on Cu)", "starting_structure": "a calculated one from the Materials Project"}, "values": {"filled_shells": {"Pb 6s": {"electrons_per_atom": 1.8, "centre_eV": -6.65, "lower_mark_eV": -8.3, "upper_mark_eV": -1.1}, "Pb 6p": {"electrons_per_atom": 1.2, "centre_eV": -3.24, "lower_mark_eV": -5.6, "upper_mark_eV": -1.0}, "Gd 5d": {"electrons_per_atom": 1.2, "centre_eV": -3.71, "lower_mark_eV": -6.0, "upper_mark_eV": -1.8}, "Gd 4f": {"electrons_per_atom": 7.1, "centre_eV": -3.25, "lower_mark_eV": -3.5, "upper_mark_eV": -2.7}, "Cu 3d": {"electrons_per_atom": 9.3, "centre_eV": -3.56, "lower_mark_eV": -5.6, "upper_mark_eV": -1.4}, "O 2p": {"electrons_per_atom": 5.1, "centre_eV": -2.86, "lower_mark_eV": -5.6, "upper_mark_eV": -1.1}}, "shares_within_0.3_eV_of_the_valence_band_top_percent": {"O 2p": 63, "Pb 6s": 18, "Cu 3d": 9, "Pb 6p": 7, "Sr 4d": 1, "the rest": 2}, "shares_within_0.3_eV_of_the_conduction_band_bottom_percent": {"Cu 3d": 66, "O 2p": 18, "Gd 5d": 1, "Pb 6p": 1, "Gd 4f": 1, "the rest": 14}, "shares_of_the_highest_filled_state_percent": {"O 2p": 63, "Pb 6s": 23, "Cu 3d": 6, "Pb 6p": 5, "Sr 4d": 1, "the rest": 1}, "shares_of_the_lowest_empty_state_percent": {"Cu 3d": 68, "O 2p": 14, "Pb 6p": 1, "Gd 5d": 1, "Gd 4f": 1, "the rest": 16}}, "ground_state": {"method": "r²SCAN+U", "program": "our DFT code", "energy_above_hull_meV_per_atom": 13, "magnetic_order": "antiferromagnetic"}, "notes_on_the_results": {"notes": ["The remaining notes are on the crystal's structure and ground state.", "The electrons with a U may settle in several states, and this is the lowest that a search found in this cell.", "The ground state's band edges weren't searched for again with spin–orbit coupling, so its gap with that may be too wide."]}, "run_times": {"this_property": ["Our DFT code, r²SCAN+U single point with density of states, 3 runs (32 atoms, 400-point k-mesh for the density of states, spin-polarised): from 4.4 min (75 k-points) to 6.3 min (108 k-points) on 16 vCPUs (AMD EPYC), summing to 16 min.", "Our DFT code, r²SCAN+U single point with density of states (32 atoms, 75 k-points, 400-point k-mesh for the density of states, spin-polarised): 2.6 min on 32 vCPUs (AMD EPYC).", "Together these used 5.6 vCPU-hours.", "Of these, the runs added for the analysis of the shells (methods run: r²SCAN+U) used 3.1 vCPU-hours.", "Of these, the runs added for the analysis of the band edges (methods run: r²SCAN+U) used 2.5 vCPU-hours.", "A calculation may also rest on runs that weren't added for it."]}}